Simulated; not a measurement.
{"formula": "RbBC4N4", "space_group": "I4_1/a", "property": "band gap", "method": {"name": "HSE06, without phonons or spin–orbit coupling, but for the values that name the coupling", "program": "dft"}, "notes": ["HSE06's band edges were sought on its k-mesh, at points where the ground state's bands lie at or near their edges, and where its own levels pointed to a narrower gap. So a place that symmetry doesn't fix is usually taken from those bands, and is only rough.", "Coordinates of k are in the reciprocal axes of the conventional cell."], "structure": {"origin_choice": 2, "cell": {"a": 7.118, "c": 14.642}, "sites": [["Rb", "4a", 0, 0.25, 0.125], ["B", "4b", 0, 0.25, 0.625], ["C", "16f", 0.109, 0.1023, 0.6863], ["N", "16f", 0.1902, 0.493, 0.2709]], "relaxed_in": "r²SCAN", "starting_structure": "a measured one from the Crystallography Open Database"}, "values": {"band_gap_eV": 7.87, "gap_type": "indirect", "valence_top_at": "zone-boundary point k = (0, 0, 1)", "conduction_bottom_at": "near k = (0.03, 0.5, 0)", "least_direct_gap_eV": 7.91, "least_direct_gap_at": "near k = (0.5, 0, 0)", "band_gap_with_spin_orbit_eV": 7.87}, "ground_state": {"method": "r²SCAN", "program": "dft", "energy_above_hull_meV_per_atom": 393, "band_gap_eV": 6.71, "magnetic_order": "none"}, "notes_on_the_results": {"notes": ["Spin–orbit coupling doesn't change the gap in r²SCAN on this structure, and so is taken not to change HSE06's."], "on_the_method": {"known_error": "In our tests on 19 crystals other than halides to which it gave over 6 eV, HSE06 missed the measured gap, mostly an edge of absorption, by 0.65 eV on average, and was usually too narrow."}}, "run_times": {"this_property": ["HSE06 single point with band energies (20 atoms, 16 k-points, bands at 4 k-points): 12 s on 16 vCPUs (AMD EPYC).", "r²SCAN+SOC single point with band energies (20 atoms, 32 k-points, with a search for the band edges over many further k-points): 17 s on 16 vCPUs (AMD EPYC).", "Together these used 7.7 vCPU-minutes.", "Of these, the runs added for a study of the band edges with spin–orbit coupling (methods run: r²SCAN+SOC) used 4.5 vCPU-minutes.", "A calculation may also rest on runs that weren't added for it."]}}